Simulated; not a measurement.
{"formula": "K7AuH5", "space_group": "Cmcm", "property": "electric field gradients and quadrupole couplings", "method": {"name": "r²SCAN+rVV10", "program": "dft", "known_error": "In our tests on 74 crystals, 83 quadrupole couplings of various elements lay typically 10% from the measured ones, and within 25% four times in five, though small ones can be far off."}, "notes": ["Spin–orbit coupling is left out, which can move the gradients at and beside Au. In our tests it moved some heavy elements' by next to nothing, and Bi's in Bi₂Se₃ by over half.", "Our tests had no ²H."], "caution": "Some of these results are doubtful; see the notes after them.", "values": {"sites": null}, "structure": {"cell": {"a": 4.055, "b": 13.33, "c": 24.941}, "sites": [["K", "4c", 0, 0.4801, 0.25], ["K", "8f", 0, 0.0904, 0.6043], ["K", "8f", 0, 0.177, 0.1633], ["K", "8f", 0, 0.365, 0.5317], ["Au", "4c", 0, 0.7866, 0.25], ["H", "4a", 0, 0, 0], ["H", "8f", 0, 0.2729, 0.0675], ["H", "8f", 0, 0.4574, 0.6328]], "relaxed_in": "r²SCAN+rVV10", "starting_structure": "a calculated one from the Alexandria database"}, "ground_state": {"method": "r²SCAN+rVV10", "program": "dft", "energy_above_hull_meV_per_atom": 56, "magnetic_order": "none"}, "notes_on_the_results": {"notes": ["The gradients are for atoms at rest. Vzz is the tensor's principal value of largest size, in 10²¹ V/m², and η its asymmetry. C_Q is the size of eQVzz/h, for ¹⁹⁷Au, which has spin 3/2 and Q = +547 mb (Stone, IAEA, INDC(NDS)-0833, 2021). A site's number counts its element's sites in the structure's order. None is given as a value, since a gradient at Au didn't settle.", "The gradient at Au didn't settle, since its Vzz of about −9.97 changes by 5.04 on a coarser mesh of k-points.", "Vzz at other sites: K1 +1.36, K2 +1.24, K3 −1.27, K4 −0.56, H1 −0.01, H2 +0.04, H3 −0.03 (with η = 0.85, so of unsure sign).", "At another element's site that isn't called unsure, a coarser mesh of k-points may change the gradient by up to a quarter, or by 0.04 × 10²¹ V/m² where it is small.", "The remaining notes are on the crystal's structure and ground state.", "The ground state's Fermi level lies about 0.7 eV above a gap of about 2.3 eV, with 2 electrons between them for every 26 atoms."]}, "run_times": {"this_property": ["r²SCAN+rVV10 single point with electric field gradients, 2 runs (26 atoms, 800 eV cutoff): 61 s (80 k-points) and 1.8 min (216 k-points) on 16 vCPUs (Intel Xeon)."]}}